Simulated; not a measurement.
{"formula": "KHgCrCl6", "space_group": "P-31c", "property": "orbital make-up of the electronic states", "method": {"name": "r²SCAN+U+rVV10 (U = 1 eV on Cr), with Löwdin's projections of the states", "program": "our DFT code", "known_error": "In our tests on eleven compounds of Cr to Ni, VASP's U, which acts on other orbitals than our DFT code's, gave the d states 1 to 9 points more of the valence edge, in one made the lowest empty state another band's, and moved the d states' centre up by up to 0.4 eV and the anion's p down by up to 0.6 in the five where those were compared, while another choice of orbitals often changes a share by 10 to 60% of itself."}, "notes": ["Our DFT code projects the states on free atoms' orbitals, made orthogonal by Löwdin's method, and our own script averages over energy, so counts and shares are approximate.", "A shell's centre is the mean energy of the middle 80% of its filled states, over all its element's atoms, and its marks are the means around their 10% and 90% points. Its count includes its share of the bonds, so a formally empty shell has one too.", "Energies are from the valence-band top, and states are counted down to −17 eV. A shell may have gaps between its marks, so its centre is a mean and needn't be a level. Weight in a distant band can pull a mark far out, and the centre too.", "The U lowers the filled states of the shell that it acts on and raises the empty ones, so these figures depend on its size.", "The shares of the highest filled and the lowest empty state are means over any states that are degenerate with them. Those within 0.3 eV can differ, since a flatter band nearby can outweigh that state.", "The rest of the states lies in shells that aren't named, such as most elements' outer s, or in no orbital, as between the atoms. Most metals' empty p shells aren't projected on, so their neighbours' counts and shares take in part of that weight.", "These states are calculated without spin–orbit coupling, which would split Hg 5d.", "The remaining notes are on the crystal's structure and ground state.", "In our tests on five chlorides and bromides, the gap in r²SCAN with a U was up to 1.5 eV too narrow.", "r²SCAN+U+rVV10 can choose the wrong magnetic order, or give one to a crystal that really has none."], "structure": {"cell": {"a": 6.596, "c": 13.007}, "sites": [["K", "2b", 0, 0, 0], ["Hg", "2c", "1/3", "2/3", 0.25], ["Cr", "2d", "2/3", "1/3", 0.25], ["Cl", "12i", 0.0358, 0.3861, 0.6431]], "relaxed_in": "r²SCAN+U+rVV10 (U = 1 eV on Cr)", "starting_structure": "a calculated one from the Alexandria database"}, "values": {"filled_shells": {"K 3p": {"electrons_per_atom": 6.0, "centre_eV": -11.42, "lower_mark_eV": -11.5, "upper_mark_eV": -11.4}, "Hg 5d": {"electrons_per_atom": 10.0, "centre_eV": -5.01, "lower_mark_eV": -5.3, "upper_mark_eV": -3.0}, "Cr 3d": {"electrons_per_atom": 4.4, "centre_eV": -2.01, "lower_mark_eV": -4.7, "upper_mark_eV": -0.4}, "Cl 3p": {"electrons_per_atom": 5.5, "centre_eV": -1.71, "lower_mark_eV": -3.6, "upper_mark_eV": -0.3}}, "shares_within_0.3_eV_of_the_valence_band_top_percent": {"Cl 3p": 85, "Hg 5d": 10, "Cr 3d": 4, "the rest": 1}, "shares_within_0.3_eV_of_the_conduction_band_bottom_percent": {"Cr 3d": 61, "Cl 3p": 33, "the rest": 7}, "shares_of_the_highest_filled_state_percent": {"Cl 3p": 81, "Hg 5d": 10, "Cr 3d": 8, "the rest": 1}, "shares_of_the_lowest_empty_state_percent": {"Cr 3d": 61, "Cl 3p": 31, "the rest": 8}}, "ground_state": {"method": "r²SCAN+U+rVV10", "program": "our DFT code", "energy_above_hull_meV_per_atom": 35, "magnetic_order": "antiferromagnetic"}, "notes_on_the_results": {"notes": ["The highest energy at which K 3p holds most of the states is −11.36 eV, and the next band begins 5.95 eV above that."]}, "run_times": {"this_property": ["Our DFT code, r²SCAN+U+rVV10 single point with density of states (36 atoms, 36 k-points, 225-point k-mesh for the density of states, spin-polarised): 3.4 min on 16 vCPUs (Intel Xeon)."]}}